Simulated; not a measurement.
{"formula": "AlNbO4", "space_group": "Pbcn", "property": "lattice thermal conductivity", "of": {"temperature_K": 300}, "method": {"name": "the phonons' Boltzmann equation with three-phonon, four-phonon and isotope scattering, and wave-like tunnelling between branches, on forces from r²SCAN", "program": "The DFT code, phono3py 4.13 and FourPhonon 1.3, with our own scripts for the force constants", "known_error": "In our test of r²SCAN near 300 K on 44 crystals that are bonded in three dimensions, it lay typically 13% above single crystals' measured values and 50% above polycrystals', and one in ten was off by a factor of 2."}, "notes": ["The crystal is taken as perfectly ordered, and any mixing of its elements on one kind of site, as in a solid solution, would usually lower the conductivity, and greatly if their masses differ widely.", "The conductivity is a mean over directions, for the perfect lattice as it is at 0 K, whether or not that survives to this temperature.", "The force constants were fitted to the forces in 58 randomly displaced supercells, with Born charges found by perturbation theory with r²SCAN.", "The strongest bonds set the cubic forces' share, which says little of a loosely held atom.", "The carriers' medians are weighted by the heat that each mode carries, and that of the free path needn't be the product of the other two. These medians follow whichever modes still carry the heat, so more scattering can raise them.", "Branches are counted from the lowest at each wavevector.", "The phonons' mesh has 243 wavevectors, and a listed mode's share of the heat is that of all its equivalent wavevectors together. The modes nearest Γ also stand for the longer waves that the mesh misses, so their shares, and those of the lowest frequencies, depend on the mesh.", "Tunnelling between branches is in the conductivity, and is left out of the shares of the heat and of the medians.", "An element's sites are numbered in the order in which the structure lists them.", "Wavevectors q are in the reciprocal axes of the conventional cell.", "The remaining notes are on the crystal's structure and ground state.", "In a wide-gap oxide of Ti, V, Nb, Ta, Mo or W, the gap in r²SCAN is typically 0 to 15% below the measured edge of absorption, by our tests."], "values": {"conductivity_W_per_m_K": 6.1, "conductivity_by_axis_W_per_m_K": {"a": 7.3, "b": 3.7, "c": 7.3}, "isotopically_pure_conductivity_W_per_m_K": 6.1, "conductivity_in_100_nm_grains_W_per_m_K": 5.0, "conductivity_by_axis_within_one_100_nm_grain_W_per_m_K": {"a": 5.9, "b": 3.1, "c": 6.0}, "frequency_below_which_heat_is_carried_in_100_nm_grains_cm-1": {"50%": 139, "90%": 358}, "percent_of_heat_by_the_lowest_three_branches_in_100_nm_grains": 41, "lattice_thermal_diffusivity_mm2_per_s": 2.1, "isochoric_heat_capacity_MJ_per_m3_K": 2.9, "heat_carriers": {"median_free_path_nm": 11, "median_speed_km_per_s": 3.8, "median_lifetime_ps": 3.1, "percent_of_heat_capacity_that_carries_half_the_heat": 1.4}, "frequency_below_which_heat_is_carried_cm-1": {"50%": 116, "90%": 320}, "percent_of_heat_by_frequency_cm-1": {"0 to 50": 8, "50 to 100": 37, "100 to 150": 17, "150 to 200": 15, "200 to 250": 7, "250 to 300": 4, "300 to 350": 4, "350 to 400": 2, "400 to 450": 2, "over 450": 4}, "percent_of_heat_by_branch": {"1": 17, "2": 17, "3": 15, "4": 9, "5": 6, "6": 4, "7 to 72": 32}, "modes_that_carry_the_most_heat": [{"branch": 3, "at": "q = (1/9, 0, 0)", "equivalent_wavevectors": 2, "frequency_cm-1": 71, "speed_km_per_s": 8.4, "lifetime_ps": 18, "percent_of_heat": 5.7}, {"branch": 3, "at": "q = (0, 0, 1/9)", "equivalent_wavevectors": 2, "frequency_cm-1": 68, "speed_km_per_s": 8.4, "lifetime_ps": 15, "percent_of_heat": 4.3}, {"branch": 4, "at": "q = (0, 1/3, 0)", "equivalent_wavevectors": 2, "frequency_cm-1": 87, "speed_km_per_s": 8.5, "lifetime_ps": 9.5, "percent_of_heat": 4.2}, {"branch": 1, "at": "q = (0, 0, 1/9)", "equivalent_wavevectors": 2, "frequency_cm-1": 38, "speed_km_per_s": 4.8, "lifetime_ps": 25, "percent_of_heat": 2.4}, {"branch": 2, "at": "q = (1/9, 1/3, 1/9)", "equivalent_wavevectors": 8, "frequency_cm-1": 74, "speed_km_per_s": 4.4, "lifetime_ps": 8.1, "percent_of_heat": 2.4}, {"branch": 2, "at": "q = (1/9, 0, 1/9)", "equivalent_wavevectors": 4, "frequency_cm-1": 53, "speed_km_per_s": 4.7, "lifetime_ps": 12, "percent_of_heat": 2.0}, {"branch": 1, "at": "q = (1/9, 1/3, 0)", "equivalent_wavevectors": 4, "frequency_cm-1": 55, "speed_km_per_s": 4.0, "lifetime_ps": 14, "percent_of_heat": 2.0}, {"branch": 1, "at": "q = (0, 1/3, 1/9)", "equivalent_wavevectors": 4, "frequency_cm-1": 57, "speed_km_per_s": 4.0, "lifetime_ps": 13, "percent_of_heat": 1.9}], "heat_capacity_weighted_anharmonic_linewidth_percent_of_frequency": 2.1, "cubic_forces_at_classical_thermal_displacements_percent_of_harmonic": 13, "four_phonon_percent_of_heat_carrying_phonons_scattering": 10, "tunnelling_percent_of_conductivity": 14}, "measured": ["Measured on NbAlO4 (C2/m): thermal conductivity 2 W/(m K) (polycrystal, 90.6% dense, 298 K, laser flash with DSC heat capacity)."], "structure": {"cell": {"a": 4.478, "b": 11.299, "c": 4.759}, "sites": [["Al", "4c", 0, 0.0662, 0.25], ["Nb", "4c", 0, 0.3331, 0.25], ["O", "8d", 0.2266, 0.1869, 0.0806], ["O", "8d", 0.2324, 0.0572, 0.5773]], "relaxed_in": "r²SCAN", "starting_structure": "a guess, made by putting other elements into another crystal's structure, and relaxing or resizing it with learned potentials"}, "ground_state": {"method": "r²SCAN", "program": "dft", "energy_above_hull_meV_per_atom": 17, "magnetic_order": "none"}, "notes_on_the_results": {"notes": ["The conductivity would be 10% higher without four-phonon scattering, and unchanged in the relaxation-time approximation.", "Our own correction for the longest sound waves, which phono3py's mesh samples poorly, gives 12% of the conductivity.", "The grains' walls are taken to scatter every phonon. The conductivity in grains includes 0.88 W/(m K) of tunnelling, which was calculated again with the walls' scattering added to the modes' widths. The values by axis within one grain include tunnelling.", "Tunnelling isn't calculated again for the mean values without four-phonon scattering and with one isotope of each element, but is held at 0.88 W/(m K).", "By the fitted force constants, the lowest optical mode at Γ is 94 cm⁻¹, with 45% of its kinetic energy on Nb, 35% on O (21% on O2 and 14% on O1) and 20% on Al; and the lowest mode of the waves that double the cell, at q = (0, 1/2, 0), is 49 cm⁻¹, with 69% of its kinetic energy on Nb, 19% on O (11% on O2) and 12% on Al. A mode can be low because its atoms are heavy, so these shares needn't show which atom is held most loosely.", "A separate calculation of its harmonic spectrum, by frozen waves, found no imaginary mode at its own wavevectors.", "The remaining notes are on the crystal's structure and ground state.", "The crystal lies 17 meV per atom above another structure of this formula, one from the Materials Project in space group C2/m."]}, "run_times": {"this_property": ["Drawing of randomly displaced supercells: 2 s on 4 vCPUs (AMD EPYC).", "r²SCAN single point, 54 runs: from 10 s (72 atoms, 2×2×2 k-mesh) to 26 s (120 atoms, 2×2×2 k-mesh) on 16 vCPUs (AMD EPYC), summing to 14 min.", "r²SCAN single point, 8 runs: from 24 s to 33 s (both of those: 72 atoms, 4 k-points) on 4 vCPUs (AMD EPYC), summing to 4.0 min.", "r²SCAN DFPT permittivity and Born charges with their ground state (24 atoms, 40 k-points, further k-points of its own for the field's response): 16 s on 16 vCPUs (AMD EPYC).", "phono3py and FourPhonon, phonon Boltzmann transport with three-phonon scattering and randomly sampled four-phonon processes, after a fit of force constants to given forces (24 atoms, 243 three-phonon q-points): 6.1 min on 16 vCPUs (AMD EPYC).", "Together these used 5.6 vCPU-hours."]}}